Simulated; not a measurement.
{"formula": "Ca2Ni3", "space_group": "Cmce", "property": "orbital make-up of the electronic states", "method": {"name": "r²SCAN, with Löwdin's projections of the states", "program": "our DFT code", "known_error": "In our tests on 61 crystals, our DFT code and VASP agreed within 0.05 eV on a centre and 1 point on a share nine times in ten, but another choice of orbitals often changes a share by 10 to 60% of itself, and typically moves a centre by 0.1 eV, or by 0.3 for an early metal's d and 0.7 for a metal's p."}, "notes": ["Our DFT code projects the states on free atoms' orbitals, made orthogonal by Löwdin's method, and our own script averages over energy, so counts and shares are approximate.", "A shell's centre is the mean energy of the middle 80% of its filled states, over all its element's atoms, and its marks are the means around their 10% and 90% points. Its count includes its share of the bonds, so a formally empty shell has one too.", "Energies are from the Fermi level, and states are counted down to −12 eV. A shell may have gaps between its marks, so its centre is a mean and needn't be a level. Weight in a distant band can pull a mark far out, and the centre too.", "Densities of states are of both spins, and are converged to about 5%, except beside narrow peaks and in dips. Those at the Fermi level are averaged over about 0.1 eV, so beside a steep edge they take in its tail.", "The rest of the states lies in shells that aren't named, such as most elements' outer s, or in no orbital, as between the atoms. Most metals' empty p shells aren't projected on, so their neighbours' counts and shares take in part of that weight.", "The empty d shell of Ca is projected on for the shares, and not for the counts.", "The d shell of Ca is wide enough to take in part of the neighbours' states, so its weight at the Fermi level can be too high."], "values": {"filled_shells": {"Ni 3d": {"electrons_per_atom": 9.0, "centre_eV": -1.61, "lower_mark_eV": -2.7, "upper_mark_eV": -0.5}}, "states_at_the_fermi_level_per_eV_per_atom": 0.49, "mean_states_per_eV_per_atom_in_ranges_from_the_fermi_level": {"−1.5 to 0 eV": 1.82, "−0.3 to 0 eV": 0.84, "0 to 0.3 eV": 0.53, "0 to 1.5 eV": 0.57}, "shares_at_the_fermi_level_percent": {"Ni 3d": 69, "Ca 3d": 12, "the rest": 20}, "states_at_the_fermi_level_per_eV_per_atom_of_its_element": {"Ca 3d": 0.14, "Ni 3d": 0.56}}, "structure": {"cell": {"a": 4.913, "b": 9.686, "c": 7.449}, "sites": [["Ca", "8f", 0, 0.158, 0.4048], ["Ni", "4a", 0, 0, 0], ["Ni", "8e", 0.25, 0.4144, 0.25]], "relaxed_in": "r²SCAN", "starting_structure": "a calculated one, made by putting other elements into a structure from the Materials Project or the Crystallography Open Database and relaxing it with the learned potential PET-OMat"}, "ground_state": {"method": "r²SCAN", "program": "our DFT code", "energy_above_hull_meV_per_atom": 9, "magnetic_order": "none"}, "notes_on_the_results": {"notes": ["Within 1.5 eV of the Fermi level the density of states, per eV and atom and averaged over about 0.1 eV, is highest (2.92) at the lower end of that range. Within 1.5 eV of the Fermi level it is lowest (0.43) at +0.85 eV."]}, "run_times": {"this_property": ["Our DFT code, r²SCAN single point with density of states, 2 runs (10 atoms, 320 k-points, 2,025-point k-mesh for the density of states): 27 to 32 s each on 16 vCPUs (AMD EPYC).", "Of these, the runs added for the analysis of the shells (methods run: r²SCAN) used 8.5 vCPU-minutes.", "Of these, the runs added for the analysis of the Fermi level (methods run: r²SCAN) used 7.2 vCPU-minutes.", "A calculation may also rest on runs that weren't added for it."]}}